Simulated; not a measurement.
{"what": "The least recoil energy that knocks H off a surface, as in sputtering and in the ion step of plasma atomic layer etching", "surface": "bare Ge(100), with buckled dimers (p(2×2)), then modified (added HCl: 1 in the cell, or 0.8 per nm²)", "kick": "It's given to the H atom, along the outward normal.", "series": "Other records change the material, its ending, the modifier, its coverage, the kicked atoms or the angle.", "method": "Born–Oppenheimer molecular dynamics in plane-wave PAW DFT, with r²SCAN in VASP, a cutoff of 400 eV and no dipole correction. It has a shifted 2×2 mesh, Gaussian smearing of 0.08 eV, whose free energy it follows, and the PAW files Cl, Ge and H.", "search": "The kicked atoms are given one common velocity, and the rest start still, at 0 K. Velocity Verlet moves them on VASP's forces, with no thermostat and a time step that keeps each move under about 0.1 Å. As bonds stretch, the electrons are solved again from spin-polarised starts, and a lower state is taken. A trial near the threshold then goes back to about where that state became the lower. The energy that it still gains is added to the outward motion of the kicked atoms and their ligands. A trial ends once the leading atom has turned back, or has come clear, with whatever it carries, by 2.5 Å more than the covalent radii's sum and at least 4 Å, or by 0.8 Å less once it's over the whole slab and pulled by under 0.2 eV/Å. One that does neither in 1.6 ps or 700 steps, or that nears the slab's next image, counts as not leaving. One that is clear counts as leaving if it has energy to spare. That is its kinetic energy along the normal, less the binding that remains and the numerical drift of the total energy, of which a hot molecule, or one with atoms that weren't kicked, is charged only its rise's share. The binding comes from the slab and the fragment calculated apart, each neutral and as it stands. Kicks are tried until one that takes it off and one that doesn't lie within 6%. That assumes that a stronger kick never does less, which can fail where the atom runs into others or can take them with it. Where that seemed likely, a weaker kick was tried too.", "limits": "This is one site and one direction, and counts only the first flight. What leaves is taken to be neutral, and the electrons stay in their lowest state that was found. Their total spin is free to change, which a real flight may be too quick for, and would then cost more. There are no vibrations, which would spread the threshold, and no spin–orbit coupling, which would lower it for a heavy open-shell atom. It isn't the ion energy at which sputtering begins, since an ion passes on only part of its energy, and that has to be turned outwards.", "check_against_measurements": "Three thresholds in r²SCAN were checked against electron-beam damage. A threshold's largest part is the energy to free an atom, which was checked by 24 elements' cohesive energies, without zero-point or spin–orbit terms. In r²SCAN those are a mean of 0.36 eV (6%) off, and the differences between elements 0.51 eV (25%), of which 94% have the right sign. The three thresholds meet the marks that were set beforehand, but those differences miss theirs, of 20%, so a comparison between elemental solids is rough. Its bonds to other elements weren't checked.", "slab": "ClGe₅₆H₁₇, over 128 Å². The slab was cut from the bulk crystal, with 7 atomic layers and an H-capped back. The lowest 2 layers and their H are held. Of the surface before its modification: The p(2×2) buckling stands in for the real face's closely related c(4×2). The modified layer is the lowest, in r²SCAN+rVV10 in our DFT code, of those that learned potentials proposed after 4,843 trial structures. A plasma leaves a layer that is less ordered, and often thicker. Its lattice is r²SCAN+rVV10's, from our DFT code. Its free atoms were relaxed in r²SCAN in VASP, to a largest force of 0.03 eV/Å.", "threshold_in_r²SCAN": {"eV": 3.19, "between_eV": [3.096, 3.266], "found": "where the spare energy vanishes, by interpolation", "the_H_leaves_just_above_it_as": "H", "ratio_to_the_frozen_removal_energy": 1.02}, "the_kicked_atoms": {"about": "In r²SCAN, before the kick. Bonds are judged by distance, up to 1.25 times the covalent radii's sum, but none is counted between a compound's cations, and only one for an H on a non-metal. Bader's charges scatter by about 0.1 e between like atoms, and divide a bond between the host's own atoms unreliably.", "kicked_mass_Da": 1.0, "depth_of_the_H_under_the_highest_atom_Å": 0.52, "bonds_to_the_rest_Å": {"H–Ge": [1.55]}, "Bader_charges_e": {"the_kicked_H": -0.27, "mean_of_the_atoms_that_hold_it": {"Ge": 0.28}}, "the_slab's_gap_on_these_k_points_eV": 0.6}, "frozen_removal_energy": {"about": "The energy to take the kicked atoms far away with every atom frozen, theirs and the slab's, as single points on the r²SCAN structure. The slab and the free atoms are each neutral, and each the lowest that a few starting spins led to. The other methods start from r²SCAN's electronic states, and only rVV10 has long-range dispersion. Nothing relaxes, so it's more than a desorption energy.", "eV": {"r²SCAN": 3.14, "r²SCAN+rVV10": 3.15, "PBEsol": 3.1, "RPBE": 2.91, "HSE06": 3.12}, "the_methods": "agree that it costs energy", "spread_eV": 0.24, "spread_%_of_r²SCAN's": 7.7, "moments_in_r²SCAN_μB": {"free H": 1, "the slab that is left": 1.0}}, "trials_in_r²SCAN": [{"kick_eV": 3.096, "outcome": "H comes clear, but would fall back", "after_fs": 31, "steps_calculated": 29, "highest_rise_Å": 2.2, "kinetic_energy_along_the_normal_eV": 0.0, "binding_that_remains_eV": 0.1, "spare_eV": -0.1, "gained_by_changes_of_spin_state_eV": 0.03, "drift_of_the_total_energy_%_of_the_kick": 0.0}, {"kick_eV": 3.266, "outcome": "H leaves", "after_fs": 19, "steps_calculated": 26, "highest_rise_Å": 2.23, "kinetic_energy_along_the_normal_eV": 0.17, "binding_that_remains_eV": 0.09, "spare_eV": 0.08, "gained_by_changes_of_spin_state_eV": 0.03, "drift_of_the_total_energy_%_of_the_kick": 0.0}, {"kick_eV": 4.692, "outcome": "H leaves", "after_fs": 10, "steps_calculated": 25, "highest_rise_Å": 2.22, "kinetic_energy_along_the_normal_eV": 1.62, "binding_that_remains_eV": 0.09, "spare_eV": 1.53, "gained_by_changes_of_spin_state_eV": 0.04, "drift_of_the_total_energy_%_of_the_kick": 0.0}], "the_slowest_flight_that_left": {"about": "In r²SCAN, after the kick of 3.266 eV. The rise, the kinetic energy and the pull are along the normal, for the centre of mass of the kicked atoms with any ligands that hung on them, less any that have broken away. Their moment is that within the PAW spheres, which hold only part of it.", "columns": ["fs", "rise_Å", "kinetic_energy_eV", "the_cell's_potential_energy_eV", "pull_back_eV_per_Å", "moment_μB"], "rows": [[2.28, 0.53, 2.23, 1.04, 2.67, 0.0], [5.35, 1.05, 0.96, 2.29, 2.13, 0.0], [10.0, 1.56, 0.43, 2.8, 0.66, 0.33], [16.69, 2.07, 0.21, 3.01, 0.26, 0.36]], "hardest_pull_eV_per_Å": 2.67, "at_a_rise_of_Å": 0.53, "as_H_comes_clear": {"angle_from_the_normal_deg": 22, "kinetic_energy_of_its_sideways_motion_eV": 0.03, "kinetic_energy_of_the_slab_eV": 0.02, "largest_move_of_an_atom_of_the_slab_Å": 0.03}}, "least_energy_of_a_particle_that_could_give_the_kick": {"about": "By the kinematics of one elastic head-on collision, from the r²SCAN threshold. They hold only for one direct hit from behind the atom, as by an electron that has crossed a thin foil, and aren't thresholds for a plasma's ions.", "an_ion_eV": {"He": 4.96, "Ne": 17.6, "Ar": 33.2, "Kr": 67.9, "Xe": 105.0}, "an_electron_keV": 1.46}, "tests_of_the_method": {"The frozen removal energy in r²SCAN on a Γ-centred 3×3 mesh": {"eV": 3.14, "difference_eV": 0.0, "difference_%": 0.0}, "The whole search in PBEsol, on the slab relaxed in it at the same lattice": {"eV": 3.16, "difference_eV": -0.03, "difference_%": -0.9, "between_eV": [3.098, 3.268]}, "The whole search in RPBE, on the slab relaxed in it at the same lattice": {"eV": 2.95, "difference_eV": -0.24, "difference_%": -7.6, "between_eV": [2.866, 3.024]}}, "structure": {"about": "In Å, with atoms counted from 0.", "cell": [[11.313, 0.0, 0.0], [0.0, 11.313, 0.0], [0.0, 0.0, 25.2]], "symbols": ["Ge", "Ge", "Ge", "Ge", "Ge", "Ge", "Ge", "Ge", "Ge", "Ge", "Ge", "Ge", "Ge", "Ge", "Ge", "Ge", "H", "H", "H", "H", "H", "H", "H", "H", "H", "H", "H", "H", "H", "H", "H", "H", "Ge", "Ge", "Ge", "Ge", "Ge", "Ge", "Ge", "Ge", "Ge", "Ge", "Ge", "Ge", "Ge", "Ge", "Ge", "Ge", "Ge", "Ge", "Ge", "Ge", "Ge", "Ge", "Ge", "Ge", "Ge", "Ge", "Ge", "Ge", "Ge", "Ge", "Ge", "Ge", "Ge", "Ge", "Ge", "Ge", "Ge", "Ge", "Ge", "Ge", "Cl", "H"], "positions": [[8.485, 5.657, 2.938], [0.0, 8.485, 2.938], [8.485, 0.0, 2.938], [0.0, 2.828, 2.938], [2.828, 5.657, 2.938], [5.657, 8.485, 2.938], [2.828, 0.0, 2.938], [5.657, 2.828, 2.938], [9.899, 4.243, 4.352], [1.414, 7.071, 4.352], [9.899, 9.899, 4.352], [1.414, 1.414, 4.352], [4.243, 4.243, 4.352], [7.071, 7.071, 4.352], [4.243, 9.899, 4.352], [7.071, 1.414, 4.352], [7.63, 4.815, 2.007], [9.34, 6.498, 2.007], [0.842, 9.34, 2.007], [10.472, 7.63, 2.007], [7.648, 10.459, 2.0], [9.322, 0.855, 2.0], [10.459, 1.992, 2.0], [0.855, 3.665, 2.0], [1.992, 4.802, 2.0], [3.665, 6.511, 2.0], [4.802, 7.648, 2.0], [6.511, 9.322, 2.0], [1.974, 10.472, 2.007], [3.683, 0.842, 2.007], [4.815, 1.974, 2.007], [6.498, 3.683, 2.007], [0.015, 5.645, 5.759], [2.874, 8.44, 5.765], [11.308, 0.006, 5.767], [2.79, 2.867, 5.757], [5.64, 5.673, 5.762], [8.446, 8.523, 5.757], [5.669, 11.298, 5.759], [8.521, 2.792, 5.757], [1.409, 4.268, 7.259], [4.259, 7.054, 7.279], [1.441, 9.873, 7.097], [4.229, 1.431, 7.079], [7.086, 4.228, 7.079], [9.883, 7.085, 7.079], [7.045, 9.904, 7.259], [9.913, 1.401, 7.256], [2.832, 5.646, 8.746], [5.667, 8.481, 8.746], [2.831, 0.011, 8.484], [5.622, 2.858, 8.456], [8.456, 5.692, 8.456], [11.303, 8.484, 8.484], [8.495, -0.019, 8.705], [0.019, 2.818, 8.705], [4.248, 4.097, 10.069], [7.216, 7.065, 10.07], [4.081, 9.854, 10.085], [7.005, 1.473, 10.002], [9.839, 4.307, 10.003], [1.458, 7.232, 10.084], [9.864, 9.751, 10.088], [1.562, 1.449, 10.088], [6.105, 5.208, 11.239], [8.868, 8.072, 11.704], [4.873, 0.697, 10.893], [7.88, 3.431, 11.215], [10.615, 6.439, 10.893], [2.384, 8.928, 11.708], [0.69, 10.622, 10.872], [3.24, 2.446, 11.704], [8.462, 2.849, 13.253], [5.822, 5.491, 12.732]], "held_atoms": [0, 1, 2, 3, 4, 5, 6, 7, 8, 9, 10, 11, 12, 13, 14, 15, 16, 17, 18, 19, 20, 21, 22, 23, 24, 25, 26, 27, 28, 29, 30, 31], "kicked_atoms": [73], "direction_of_the_kick": [0, 0, 1], "moves_of_over_0.2_Å_by_the_end_of_the_trial_at_3.266_eV": {"H 73": [0.26, -0.26, 2.23]}}, "run_times": ["r²SCAN relaxation in VASP (74 atoms): 481 s on 32 vCPUs (AMD EPYC).", "single point in VASP (r²SCAN), 7 runs (73 to 74 atoms): 168 to 919 s each on 32 vCPUs (AMD EPYC, Intel Xeon).", "single points of a free atom or molecule in VASP, in several spin states (r²SCAN) (1 atoms): 19 s on 16 vCPUs (Intel Xeon).", "a leg of a r²SCAN trajectory in VASP, 3 runs (74 atoms): 1,942 to 2,471 s each on 32 vCPUs (AMD EPYC).", "PBEsol relaxation in VASP (74 atoms): 289 s on 32 vCPUs (AMD EPYC).", "a leg of a PBEsol trajectory in VASP, 2 runs (74 atoms): 896 to 921 s each on 32 vCPUs (AMD EPYC).", "single point in VASP (PBEsol), 2 runs (73 atoms): 153 to 221 s each on 32 vCPUs (AMD EPYC, Intel Xeon).", "single points of a free atom or molecule in VASP, in several spin states (PBEsol) (1 atoms): 11 s on 16 vCPUs (Intel Xeon).", "RPBE relaxation in VASP (74 atoms): 385 s on 32 vCPUs (AMD EPYC).", "a leg of a RPBE trajectory in VASP, 3 runs (74 atoms): 1,113 to 3,711 s each on 32 vCPUs (AMD EPYC).", "single point in VASP (RPBE), 2 runs (73 atoms): 249 to 266 s each on 32 vCPUs (AMD EPYC).", "single points of a free atom or molecule in VASP, in several spin states (RPBE) (1 atoms): 9 s on 16 vCPUs (Intel Xeon).", "single points in VASP (r²SCAN, r²SCAN+rVV10, PBEsol, RPBE), 2 runs (73 to 74 atoms): 137 to 259 s each on 32 vCPUs (AMD EPYC, Intel Xeon).", "single points of a free atom or molecule in VASP, in several spin states (r²SCAN, r²SCAN+rVV10, PBEsol, RPBE) (1 atoms): 44 s on 16 vCPUs (Intel Xeon).", "r²SCAN single point in VASP, with Bader's charges by critic2 (74 atoms): 112 s on 32 vCPUs (AMD EPYC).", "single points in VASP (r²SCAN, HSE06), 2 runs (73 to 74 atoms): 917 to 1,313 s each on 32 vCPUs (AMD EPYC, Intel Xeon).", "single points of a free atom or molecule in VASP, in several spin states (r²SCAN, HSE06) (1 atoms): 64 s on 16 vCPUs (AMD EPYC)."]}